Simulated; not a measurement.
{"formula": "NaCu4Sb2", "space_group": "R-3m", "property": "surface energy and work function", "of": {"face": "(0 1 -1 2)", "termination": "half a plane of Na, with Cu at 0.35 Å beneath it as cut"}, "method": {"name": "r²SCAN on a slab", "program": "dft"}, "notes": ["The cut leaves half of one plane on each side, and a face that ends in a whole plane can have very different values.", "The cut breaks 16.0 Cu–Cu (2.52 to 2.73 Å), 10.7 Cu–Sb (2.58 to 2.86 Å) and 8.0 Na–Sb (3.27 Å) bonds per nm², for the two new faces together.", "The slab is bare and stoichiometric. A learned potential (PET-OMat) chose its cut and starting positions, from which r²SCAN relaxed it, with its middle held.", "The values leave out spin–orbit coupling."], "caution": "Some of these results are doubtful; see the notes after them.", "structure": {"cell": {"a": 4.239, "c": 25.432}, "sites": [["Na", "3a", 0, 0, 0], ["Cu", "6c", 0, 0, 0.1431], ["Cu", "6c", 0, 0, 0.4505], ["Sb", "6c", 0, 0, 0.2481]], "relaxed_in": "r²SCAN", "starting_structure": "a calculated one from the Materials Project", "slab": {"atoms": 56, "thickness_A": 14.1, "surface_cell": {"a": 8.48, "b": 8.82, "gamma": 90.0}}}, "values": {"surface_energy_J_per_m2": null, "work_function_eV": null}, "ground_state": {"method": "r²SCAN", "program": "dft", "energy_above_hull_meV_per_atom": 10, "magnetic_order": "none"}, "notes_on_the_results": {"notes": ["More than 3.5 Å below the face, neighbouring atoms move 0.5 Å against each other as the slab relaxes, so it may no longer be a piece of this crystal. So its figures are unreliable, and none is given as a value."], "on_the_method": {"known_error": "None applies, since it gives no value."}}, "run_times": {"this_property": ["The learned potential PET-OMat, first guess at the structure, which DFT may not use (7 atoms): 10 s on 4 vCPUs (AMD EPYC).", "The learned potential PET-OMat, screening and relaxations of candidate slabs, 3 runs (at most 112 atoms): from 79 s (1 face) to 4.6 min (14 faces) on 16 vCPUs, summing to 7.7 min.", "r²SCAN relaxation in a fixed cell, 4 runs (cell with vacuum): from 45 s (28 atoms, 45 k-points, 5 steps) to 1.7 min (56 atoms, 25 k-points, 5 steps) on 16 vCPUs (AMD EPYC), summing to 4.5 min.", "r²SCAN single point, 6 runs: from 47 s (28 atoms, 104 k-points, cell with vacuum) to 2.0 min (56 atoms, 49 k-points, cell with vacuum) on 16 vCPUs, summing to 7.3 min.", "r²SCAN single point, 2 runs (7 atoms): 1.8 min (1,729 k-points) and 1.9 min (1,638 k-points) on 4 vCPUs (AMD EPYC).", "Together these used 5.5 vCPU-hours.", "These runs were for 4 cuts of its faces together."]}}